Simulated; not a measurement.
{"formula": "Fe4GeO8", "space_group": "C2/m", "property": "band gap", "method": {"name": "HSE06, without phonons or spin–orbit coupling", "program": "dft", "known_error": "In our tests on 44 magnetic insulators of 3d metals, HSE06 missed the measured gap, mostly an edge of absorption, by 0.7 eV on average, and was usually too wide."}, "notes": ["Whether the gap is direct is judged in the zone of the magnetic cell, which is twice as large as the crystal's primitive cell and folds its bands.", "Excitations within a partly filled d shell can absorb light far below this gap.", "The remaining notes are on the crystal's structure and ground state.", "A non-collinear magnetic order, of which none was calculated, may be lower.", "r²SCAN+U can choose the wrong magnetic order, or give one to a crystal that really has none."], "caution": "The crystal's structure or ground state is in some doubt; see the notes after the results.", "structure": {"cell": {"a": 12.534, "b": 3.031, "c": 9.564, "beta": 125.32}, "sites": [["Fe", "4i", 0.2441, 0, 0.6411], ["Fe", "4i", 0.463, 0, 0.2842], ["Ge", "2a", 0, 0, 0], ["O", "4i", 0.1096, 0, 0.6922], ["O", "4i", 0.1587, 0, 0.2109], ["O", "4i", 0.354, 0, 0.5402], ["O", "4i", 0.4445, 0, 0.0735]], "relaxed_in": "r²SCAN+U (U = 2.5 eV on Fe)", "starting_structure": "a calculated one from the Open Quantum Materials Database"}, "values": {"band_gap_eV": 3.55, "gap_type": "indirect", "least_direct_gap_eV": 3.59, "sizes_of_the_largest_moments_within_atomic_spheres_μB": {"Fe": 3.99, "O": 0.13}}, "ground_state": {"method": "r²SCAN+U", "program": "dft", "energy_above_hull_meV_per_atom": 58, "band_gap_eV": 2.56, "magnetic_order": "antiferromagnetic"}, "notes_on_the_results": {"notes": ["The remaining notes are on the crystal's structure and ground state.", "In its magnetic order, a distortion strains the crystal by up to 0.3% and shifts atoms by up to 0.03 Å, which is averaged out in the structure that is given."]}, "run_times": {"this_property": ["HSE06 single point with band energies (26 atoms, 32 k-points, bands at 7 k-points, spin-polarised): 64 s on 16 vCPUs (AMD EPYC)."]}}